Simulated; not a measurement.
{"formula": "NaFeGe2O6", "space_group": "C2/c", "property": "effective masses", "method": {"name": "r²SCAN+U without spin–orbit coupling or phonons, as the bare bands' conductivity masses, averaged over each edge's carriers at 300 K", "program": "The DFT code and BoltzTraP2 26.3.1"}, "notes": ["A carrier's mass is the harmonic mean over directions.", "The distance to the next band is the least at one k-point, among the states within 0.1 eV of the edge.", "The moments are held in their order, which a real crystal may have lost at 300 K. Another order, even of nearly the same energy, can halve or double a heavy mass.", "Values are capped at 50 mₑ. A heavier mass is only rough, and the interpolation's noise can make it far too light.", "These masses can depend strongly on the U, and with the same U two codes differed by a quarter in one of our tests. Real carriers in such a crystal may hop as small polarons, which are left out.", "The remaining notes are on the crystal's structure and ground state.", "In our tests on oxides, the gap in r²SCAN with a U missed measured ones by 0.5 eV on average, and was about as often too wide as too narrow.", "r²SCAN+U can choose the wrong magnetic order, or give one to a crystal that really has none."], "caution": "Some of these results are doubtful; see the notes after them.", "structure": {"cell": {"a": 10.042, "b": 8.911, "c": 5.522, "beta": 107.65}, "sites": [["Na", "4e", 0, 0.1994, 0.25], ["Fe", "4e", 0, 0.5969, 0.25], ["Ge", "8f", 0.2121, 0.0938, 0.7698], ["O", "8f", 0.1053, 0.4187, 0.1308], ["O", "8f", 0.1382, 0.0078, 0.985], ["O", "8f", 0.1426, 0.2713, 0.6973]], "relaxed_in": "r²SCAN+U (U = 2.5 eV on Fe)", "starting_structure": "a calculated one from the Materials Project"}, "values": {"electron_mass_mₑ": 44, "electron_masses_by_direction_mₑ": {"at 21° from [101]": 21, "at 12° from [10−1]": "over 50", "along b": "over 50"}, "electron_density_of_states_mass_mₑ": 22, "effective_density_of_conduction_states_at_300_K_per_cm3": 2.5e+21, "distance_to_the_next_conduction_band_of_its_spin_eV": 0.0, "hole_mass_mₑ": 6.4, "hole_masses_by_direction_mₑ": {"along b": 4.9, "at 12° from a": 6.2, "at 12° from the normal to the ab plane": 9.9}, "hole_density_of_states_mass_mₑ": 9.9, "effective_density_of_valence_states_at_300_K_per_cm3": 7.8e+20, "distance_to_the_next_valence_band_of_its_spin_eV": 0.0}, "ground_state": {"method": "r²SCAN+U", "program": "dft", "energy_above_hull_meV_per_atom": 0, "magnetic_order": "antiferromagnetic"}, "notes_on_the_results": {"notes": ["Electrons: 21.1 mₑ at 21° from [101], 59 at 12° from [10−1] and 230 along b, with a harmonic mean of 43.6. Their density-of-states mass, with all bands and valleys, is 21.6 mₑ. At the edge's own wavevector, the next band of its spin lies 0.04 eV higher. Among the states within 0.1 eV of the edge, that vertical distance falls to zero.", "The magnetic cell is twice as large as the crystal's primitive cell. That folds the bands, so the next band can be the same one, brought from another wavevector."], "on_the_method": {"known_error": "We have no test on magnets or on bands as narrow as its electrons' and holes', whose masses depend strongly on the functional and the U, and whose real carriers often hop as small polarons."}}, "run_times": {"this_property": ["r²SCAN+U single point with band energies, 6 runs (40 atoms, 84 k-points, spin-polarised): from 28 s (bands at 1 k-point) to 3.1 min (bands at 320 k-points) on 16 vCPUs (AMD EPYC), summing to 12 min.", "BoltzTraP2, band interpolation and Boltzmann transport (40 atoms, 28 bands, 439 irreducible k-points): 7 s on 4 vCPUs (Intel Xeon).", "Together these used 3.2 vCPU-hours."]}}